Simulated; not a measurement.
{"formula": "BaLa2ZnO5", "space_group": "I4/mcm", "property": "the electronic and static permittivities, Born charges and optical vibrations at Γ", "method": {"name": "the dielectric response, starting from the crystal as relaxed in B3LYP", "program": "our DFT code", "run_in": "B3LYP", "as_run": ["Our DFT code calculated the response to a field and the vibrations at Γ by perturbation theory in B3LYP, for the relaxed crystal. The force constants come from a coarser k-mesh than usual, and are corrected by the change that r²SCAN shows between the two."], "by_quantity": ["birefringence: B3LYP, of the electrons alone, at long wavelengths; in size", "refractive index: B3LYP, of the electrons alone, at long wavelengths"], "in_general": "Perturbation theory gives the electronic permittivity and, except in most magnets, the Born charges. Where it can't take the ground state's functional, another stands in. Harmonic vibrations give the ions' part. Against measurements, r²SCAN's electronic permittivity was typically 5% off (HSE06's 2%), at worst 31% high or 66% low, and the top frequency 3%. Across 120 crystals, r²SCAN's static permittivity was typically 4% off below 20, and 21% above. Our DFT code gives the electrons' response and force constants. A repeat uses VASP. Our own scripts take slopes where runs give only forces or Berry phases, impose symmetry and sum rules, find the modes, and apply Gonze and Lee's formulas."}, "notes": ["Our DFT code calculated the response to a field and the vibrations at Γ by perturbation theory in B3LYP, for the relaxed crystal. The force constants come from a coarser k-mesh than usual, and are corrected by the change that r²SCAN shows between the two."], "values": {"electronic_permittivity": 4.09, "static_permittivity": 39.6, "refractive_index": 2.023, "birefringence": 0.018, "lowest_optical_vibration_at_Γ_in_cm⁻¹": 56, "highest_vibration_at_Γ_without_the_longitudinal_shift_in_cm⁻¹": 613, "highest_vibration_at_Γ_with_the_longitudinal_shift_in_cm⁻¹": 618}, "structure": {"cell": {"a": 6.983, "c": 11.725}, "sites": [["Ba", "4a", 0, 0, 0.25], ["La", "8h", 0.177, 0.677, 0], ["Zn", "4b", 0, 0.5, 0.25], ["O", "4c", 0, 0, 0], ["O", "16l", 0.1443, 0.6443, 0.3668]], "relaxed_in": "B3LYP", "starting_structure": "a measured one from the Crystallography Open Database"}, "notes_on_the_results": {"notes": ["Electronic permittivity ε∞, with the ions held: 4.12 in the plane of a and b and 4.04 along c, with a mean of 4.09. Well below the gap and above the vibrations, the mean gives a refractive index of 2.023, and the birefringence is 0.018, with the lower index for a field along c.", "Born charges in e, as means over directions: Ba +2.68 (principal values +2.52, +2.52 and +3.01), La +4.05 (principal values +3.55, +4.09 and +4.51), Zn +2.05 (principal values +1.76, +1.76 and +2.64), O1 −2.68 (principal values −3.03, −3.03 and −1.99), O2 −2.54 (principal values −3.16, −2.23 and −2.22).", "Static permittivity, with the ions free and the cell held: 44.4 in the plane of a and b and 30.0 along c, with a mean of 39.6. Of the 35.5 that the ions add to the mean, 16.4 comes from the vibration at 118 cm⁻¹ (kinetic energy 41% La, 38% O and 21% Zn), 4.79 from that at 92 cm⁻¹ (68% Ba and 18% O) and 3.38 from that at 84 cm⁻¹ (71% Ba and 20% La). The polar vibrations' mean frequency, weighted by what each adds and taken over inverse squares, is 118 cm⁻¹.", "Optical vibrations at Γ, without the longitudinal shift, run from 56 to 613 cm⁻¹, and number 51. The lowest one's kinetic energy is 78% Ba and 20% La, and the highest one's 100% O. With the field that a long polar wave brings, the highest frequency in any direction is 618 cm⁻¹, and that vibration's kinetic energy is 88% O."]}, "run_times": {"this_calculation": ["Our DFT code, B3LYP DFPT Γ-point phonons with their ground state (18 atoms, 16 k-points): 7.1 min on 16 vCPUs (AMD EPYC).", "Our DFT code, r²SCAN DFPT Γ-point phonons with their ground state, 2 runs (18 atoms): 12 s (16 k-points) and 29 s (32 k-points) on 16 vCPUs (AMD EPYC).", "Our DFT code, B3LYP single point (18 atoms, 16 k-points): 12 s on 16 vCPUs (AMD EPYC).", "Our DFT code, B3LYP DFPT permittivity and Born charges with their ground state (18 atoms, 16 k-points): 5.3 min on 16 vCPUs (Intel Xeon).", "Together these used 3.6 vCPU-hours."]}}